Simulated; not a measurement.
{"formula": "Sc2Si2O7", "space_group": "C2/m", "property": "core-level shift in X-ray photoemission", "of": {"line": "Sc 2p", "reference": "scandium, in space group 194"}, "method": {"name": "r²SCAN without spin–orbit coupling, with a core electron taken out of one atom in a supercell of 55 atoms, and the valence electrons relaxed (ΔSCF). Our own script subtracts the reference crystal's result", "program": "VASP 6.6.1, with our DFT code and pydefect 0.10.1 for a charged supercell's images", "known_error": "In our tests on 16 lines of oxides with a gap, 11 shifts were 0.4 to 1.5 eV above the measured ones, by 1.1 on average, and the others, which were Ti's and those of the narrow-gap Bi₂O₂Se, were up to 0.8 below them."}, "notes": ["The hole leaves the supercell charged. The screening part includes a correction of +0.72 eV for its periodic images, with the electrons' permittivity of 3.2 to 3.5 that our DFT code gives in r²SCAN.", "Counted from the valence band's top, as the known error's measurements of such crystals are too, a shift tells as much of that top as of the atom's charge. Counted from the Fermi level, as most spectra are, the line would lie higher by up to that top's real distance from the conduction band. The top is r²SCAN's, whose error differs between kinds of state, so a small shift between two crystals with unlike tops may be the functional's.", "A positive shift is a higher binding energy than the reference's. The initial-state part is from the level's depth in the ground state, and the screening part is positive where the hole is screened less well than in the reference. Satellites, vibrations and surfaces are left out.", "The level's depth is from the crystal's own cell, and the screening part from two runs of the supercell with the same settings, with the hole and without. There the hole's atom is a species of its own, and the others may have softer PAW files.", "The reference was calculated at its measured structure.", "The remaining notes are on the crystal's structure and ground state.", "The gap in r²SCAN is typically 20 to 30% too narrow, by our tests."], "values": {"binding_energy_from_the_valence_band_top_eV": 399.18, "binding_energy_shift_eV": 0.88, "initial_state_part_eV": -2.09, "screening_part_eV": 2.97, "counted_from": "the valence band's top", "reference_counted_from": "the Fermi level"}, "structure": {"cell": {"a": 6.514, "b": 8.5, "c": 4.688, "beta": 102.81}, "sites": [["Sc", "4g", 0, 0.3097, 0], ["Si", "4i", 0.2239, 0, 0.408], ["O", "2c", 0, 0, 0.5], ["O", "4i", 0.3939, 0, 0.7204], ["O", "8j", 0.2359, 0.1575, 0.2131]], "relaxed_in": "r²SCAN", "starting_structure": "a measured one from the Crystallography Open Database"}, "ground_state": {"method": "r²SCAN", "program": "our DFT code", "energy_above_hull_meV_per_atom": 0, "magnetic_order": "none"}, "run_times": {"this_property": ["Our DFT code, r²SCAN DFPT permittivity and Born charges with their ground state (11 atoms, 80 k-points, 80-point k-mesh for the density and further k-points of its own for the field's response): 6 s on 16 vCPUs (AMD EPYC).", "pydefect, image-charge correction: 1 s on 4 vCPUs (AMD EPYC).", "Its runs, timed or not, include those on its reference."]}}